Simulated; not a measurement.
{"formula": "AuSn4", "space_group": "Ccce", "property": "relaxed structure and formation energy", "method": {"name": "r²SCAN", "program": "dft", "known_error": "On alloys and other crystals with few anions or none in our tests, it missed measured formation enthalpies by 0.05 eV per atom and volumes by 1.5% on average."}, "notes": ["A learned potential took the relaxation's first steps, and DFT finished it. No distortion of lower symmetry was looked for, except any that an order of spins or orbitals brings, so the crystal may be unstable against one.", "The values with spin–orbit coupling rest on a further run, with no atom moved. All the others leave it out.", "The hull is built from a list of measured and predicted phases of these elements, in the same method. Most of those were relaxed by a learned potential and then loosely by DFT, which in a few left the potential's cell as it was.", "In our tests the cohesive energies of 22 transition metals missed by 0.4 eV per atom on average, and a compound carries its elements' errors in proportion.", "The states at the Fermi level are averaged over about 0.1 eV.", "The formation energy is relative to fcc Au and grey Sn.", "Our list of phases has no other structure of this formula, so none was compared.", "r²SCAN puts grey tin, the reference for Sn, about 0.1 eV per atom too far below white tin, the metal (against the real difference in Mehl et al., arXiv:2010.07168). So a metal's formation energy can be about 0.1 eV too high for each Sn atom, as our fit to measured intermetallics also finds, with a wide scatter. That changes its energy above the hull only where elemental Sn is a competing phase."], "values": {"formation_energy_eV_per_atom": 0.027, "energy_above_hull_meV_per_atom": 80, "cohesive_energy_eV_per_atom": 3.27, "band_gap_eV": 0.0, "states_at_fermi_level_per_eV_per_atom": 0.43, "unenhanced_sommerfeld_coefficient_mJ_per_K2_per_mol_of_atoms": 1.01, "density_g_per_cm3": 8.75, "volume_Å3_per_atom": 25.49, "magnetic_order": "none", "formation_energy_with_spin_orbit_eV_per_atom": 0.023, "band_gap_with_spin_orbit_eV": 0.0, "states_at_fermi_level_with_spin_orbit_per_eV_per_atom": 0.43, "dimensions_of_bonding": 3, "is_polar": false, "nearest_neighbours_Å": {"Au–Sn": 2.89}, "neighbours": {"Au": "8 Sn (4 at 2.89 and 4 at 2.90 Å) [square antiprism]", "Sn": "2 Au at 2.89 and 2.90 Å and 7 Sn (2 at 3.05 to 3.06 and 5 at 3.46 to 3.48 Å)"}, "lowest_mixture_of_other_formulas": [{"formula": "AuSn2", "space_group": "Pbca", "share_of_atoms": 0.6, "formation_energy_eV_per_atom": -0.087, "structure_is_from": "the Materials Project"}, {"formula": "Sn", "share_of_atoms": 0.4}], "energy_above_that_mixture_meV_per_atom": 80}, "measured": ["Measured at an unlisted temperature, in space group Aea2: a = 6.512 Å, b = 6.516 Å and c = 11.707 Å (Journal of the Less Common Metals, 1984; COD 1510307). The relaxed volume is 2.6% larger. The relaxed crystal is more symmetric than the measured one: its cell's shape differs by strains of up to 0.5%, and its atoms are displaced by up to 0.09 Å.", "The measured enthalpy of formation is −0.0819 eV per atom, by solution calorimetry, for the crystal whose published structure has space group Aea2 (quoted by Dębski et al., Archives of Metallurgy and Materials, 2014).", "The measured isotropic Poisson's ratio is 0.31, by resonance, on a bulk sample, for the crystal whose published structure has space group Aea2 (quoted by Chromik et al., Journal of Materials Research, 2005).", "The measured linear thermal expansion is 19.7 × 10⁻⁶/K, at 298 K, by x-ray diffraction, on a single crystal, for the crystal whose published structure has space group Aea2 (Kubiak and Wołcyrz, 1984).", "The measured superconducting critical temperature is 2.42 K, by heat capacity, on a single crystal, for the crystal whose published structure has space group Aea2 (Shen et al., Communications Materials, 2020).", "A measured enthalpy of formation is usually for about 298 K, and from the elements in their standard states. It includes zero-point motion and the heat that the compound and its elements take up from 0 K, which a calculated formation energy leaves out.", "Measured on AuSn4 (Aea2): density 8.931 g/cm³ (297.8 K, specific gravity of alloy at this composition).", "Measured on AuSn4 (η, PtSn4 type, Aea2): density 9.2 g/cm³.", "Measured on AuSn4 (phase not stated): formation enthalpy -9.25 kcal/mol (298.15 K).", "Measured on AuSn4 (η, Aea2): formation enthalpy -38.7 kJ/mol (273 K).", "Measured on AuSn4 (Aea2): formation enthalpy -39.5 kJ/mol (solution calorimetry).", "Measured on Sn4Au (Aea2): volume 24.84 Å³/atom (diffraction)."], "structure": {"origin_choice": 2, "cell": {"a": 6.574, "b": 11.858, "c": 6.539}, "sites": [["Au", "4a", 0, 0.25, 0.25], ["Sn", "16i", 0.1649, 0.1194, 0.5852]], "relaxed_in": "r²SCAN", "before_relaxation": {"source": "a calculated one from the Materials Project", "space_group": "Ccce", "origin_choice": 2, "cell": {"a": 6.494, "b": 11.966, "c": 6.567}, "sites": [["Au", "4a", 0, 0.25, 0.25], ["Sn", "16i", 0.1645, 0.119, 0.5827]]}}, "notes_on_the_results": {"notes": ["The relaxed crystal is itself among the listed phases, one from the Materials Project, and the Materials Project or the COD lists a sample in its space group.", "No moments survive from a start with parallel spins."]}, "run_times": {"relaxation_and_ground_state": ["The learned potential PET-MAD, first guess at the structure, which DFT may not use (10 atoms): 12 s on 4 vCPUs (AMD EPYC).", "r²SCAN single point, 4 runs (10 atoms): from 5 s (128 k-points, light settings) to 19 s (36 k-points, spin-polarised) on 4 vCPUs (AMD EPYC), summing to 55 s.", "r²SCAN relaxation, 2 runs (10 atoms, 4 steps): 22 s (144 k-points) and 47 s (360 k-points) on 16 vCPUs (Intel Xeon).", "r²SCAN single point with band energies (10 atoms, 180 k-points, bands at 166 k-points): 11 s on 16 vCPUs (AMD EPYC).", "r²SCAN single point with density of states (10 atoms, 90 k-points, 720-point k-mesh for the density of states): 9 s on 16 vCPUs (AMD EPYC).", "r²SCAN+SOC single point with density of states (10 atoms, 90 k-points, 720-point k-mesh for the density of states): 2.5 min on 16 vCPUs (AMD EPYC).", "Together these used 68 vCPU-minutes."]}}